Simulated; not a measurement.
{"formula": "KMgPuCl6", "space_group": "P-31c", "property": "effective masses", "method": {"name": "r²SCAN+rVV10 without spin–orbit coupling or phonons, as the bare bands' conductivity masses, averaged over each edge's carriers at 300 K", "program": "The DFT code and BoltzTraP2 26.3.1"}, "notes": ["A carrier's mass is the harmonic mean over directions.", "The distance to the next band is the least at one k-point, among the states within 0.1 eV of the edge.", "The masses are averaged over magnetic domains.", "A density-of-states mass is that of one band with both spins which would hold as many carriers.", "The moments are held in their order, which a real crystal may have lost at 300 K. Another order, even of nearly the same energy, can halve or double a heavy mass.", "Values are capped at 50 mₑ. A heavier mass is only rough, and the interpolation's noise can make it far too light.", "In reality an actinide's 5f bands are much changed by spin–orbit coupling and by correlation, which are left out, so the figures for any edge that is made of them are only a rough guide.", "The remaining notes are on the crystal's structure and ground state.", "A partly filled 5f shell has several states in r²SCAN, and a calculation can end in one that is up to 0.1 eV per atom above the lowest, with another gap and another ranking of the magnetic orders.", "r²SCAN puts the filled 5f levels of plutonium too high and the empty ones too low, so the real gap may be much wider than r²SCAN's, as it was by 1.5 to 2 eV in our tests of three dioxides.", "With spin–orbit coupling a gap in r²SCAN+rVV10 is usually too narrow, so it needn't be nearer the real one than the gap without.", "r²SCAN+rVV10 can choose the wrong magnetic order, or give one to a crystal that really has none."], "caution": "Some of these results are doubtful; see the notes after them.", "structure": {"cell": {"a": 6.846, "c": 12.917}, "sites": [["K", "2b", 0, 0, 0], ["Mg", "2c", "1/3", "2/3", 0.25], ["Pu", "2d", "2/3", "1/3", 0.25], ["Cl", "12i", 0.0242, 0.3799, 0.1373]], "relaxed_in": "r²SCAN+rVV10", "starting_structure": "a calculated one from the Alexandria database"}, "values": {"electron_mass_mₑ": "over 50", "electron_masses_by_direction_mₑ": {"in the ab plane": "over 50", "along c": "over 50"}, "electron_density_of_states_mass_mₑ": 15, "effective_density_of_conduction_states_at_300_K_per_cm3": 1.5e+21, "conduction_bottom_at": "M", "distance_to_the_next_conduction_band_of_its_spin_eV": 0.0, "distance_to_the_conduction_bottom_of_the_other_spin_eV": 1.66, "hole_mass_mₑ": "over 50", "hole_density_of_states_mass_mₑ": 24, "effective_density_of_valence_states_at_300_K_per_cm3": 3e+21, "valence_top_at": "L", "distance_to_the_next_valence_band_of_its_spin_eV": 0.0, "distance_to_the_valence_top_of_the_other_spin_eV": 2.53}, "ground_state": {"method": "r²SCAN+rVV10", "program": "dft", "energy_above_hull_meV_per_atom": 49, "magnetic_order": "ferromagnetic", "kind_of_order_is_decided_in_this_method": false}, "notes_on_the_results": {"notes": ["Electrons, whose edge lies at M: 56 mₑ in the ab plane and 1200 along c, with a harmonic mean of 82. Their density-of-states mass, that of one band with both spins which would hold as many carriers as all their valleys do, is 15.4 mₑ. Two bands of one spin meet at the edge, to within 5 meV. The other spin's edge lies about 1.66 eV higher.", "The valence band comes within 0.02 eV of its top at M too.", "Holes, whose edge lies at L: 1300 mₑ in all directions. Their band comes within 0.02 eV of that edge at M, where the gap counts as direct. Their density-of-states mass, that of one band with both spins which would hold as many carriers as all their valleys do, is 24.4 mₑ. At the edge's own wavevector, the next band of its spin lies 0.01 eV lower. Among the states within 0.1 eV of the edge, that vertical distance falls to zero. The other spin's edge lies about 2.53 eV lower.", "HSE06 puts the valence top at Γ, so the holes' masses may differ from these.", "The gap of these bands, 1.10 eV, is well under HSE06's, 3.62, so their edges may be other states than the real ones, or have other shapes.", "The interpolation failed our checks on a uniform k-mesh of 108 points, so these masses are from one of 300, with any finer points near the band edges.", "The remaining notes are on the crystal's structure and ground state.", "The ground state's moments on plutonium are the spins alone, without the orbital moments that spin–orbit coupling brings. The real moments on plutonium, and their order, may be quite different, or they may vanish.", "The magnetic order is undecided, since the lowest states are too close to rank with confidence.", "A distortion to a lower symmetry strains the crystal by up to 0.2% and shifts atoms by up to 0.02 Å, which is averaged out in the structure that is given."], "on_the_method": {"known_error": "We have no test on magnets or on bands as narrow as its electrons' and holes', whose masses depend strongly on the functional, and whose real carriers often hop as small polarons."}}, "run_times": {"this_property": ["r²SCAN+rVV10 single point with band energies, 8 runs (18 atoms, 75 k-points, spin-polarised): from 89 s (bands at 34 k-points) to 5.6 min (bands at 320 k-points) on 16 vCPUs (Intel Xeon), summing to 24 min.", "BoltzTraP2, band interpolation and Boltzmann transport, 2 runs (18 atoms, 10 bands): 3 s (34 irreducible k-points) and 4 s (93 irreducible k-points) on 4 vCPUs (AMD EPYC).", "Together these used 6.3 vCPU-hours."]}}